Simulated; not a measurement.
{"formula": "Pd6SnTeS", "space_group": "I4mm", "property": "band gap", "method": {"name": "HSE06, without phonons or spin–orbit coupling", "program": "dft", "known_error": "In our tests HSE06 closed several narrow gaps, of up to 0.3 eV, and an optical one of 0.75 eV. A zero can also be false where the real crystal has a lower symmetry."}, "notes": ["The calculation keeps the crystal's symmetry, so it could miss a gap that needs orbitals or charges to order, or atoms to pair."], "structure": {"cell": {"a": 4.01, "c": 19.744}, "sites": [["Pd", "2a", 0, 0, 0], ["Pd", "2a", 0, 0, 0.2852], ["Pd", "4b", 0, 0.5, 0.1002], ["Pd", "4b", 0, 0.5, 0.3984], ["Sn", "2a", 0, 0, 0.4975], ["Te", "2a", 0, 0, 0.8045], ["S", "2a", 0, 0, 0.167]], "relaxed_in": "r²SCAN", "starting_structure": "a calculated one, made by putting other elements into a structure from the Materials Project or the Crystallography Open Database and relaxing it with the learned potential PET-OMat"}, "values": {"band_gap_eV": 0.0, "band_gap_with_spin_orbit_eV": null}, "ground_state": {"method": "r²SCAN", "program": "dft", "energy_above_hull_meV_per_atom": 25, "band_gap_eV": 0.0, "band_gap_with_spin_orbit_eV": 0.0, "magnetic_order": "none"}, "notes_on_the_results": {"notes": ["HSE06 with spin–orbit coupling wasn't run, since so plain a metal would have no gap with it either."]}, "run_times": {"this_property": ["HSE06 single point with band energies (9 atoms, 147 k-points, bands at 8 k-points): 47 s on 16 vCPUs (AMD EPYC).", "HSE06 single point (9 atoms, 147 k-points): 25 s on 16 vCPUs (AMD EPYC).", "Together these used 19 vCPU-minutes."]}}